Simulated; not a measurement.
{"formula": "Mn4ZnSnC2", "space_group": "P-6m2", "property": "plasma frequency and Fermi velocity", "method": {"name": "r²SCAN", "program": "The DFT code and BoltzTraP2 26.3.1", "known_error": "In our tests on 28 metals, its plasma frequencies missed the measured ones by 13% in the median and were mostly too high, most of all in the magnets Fe and FeSn, at 1.7 and 2.6 times the measured."}, "notes": ["BoltzTraP2 interpolated the bands from 528 irreducible k-points. The sums over the Fermi surface are at 300 K, without spin–orbit coupling. The plasma frequency is Drude's, unscreened. All electrons are taken to have one mean free path λ, which isn't calculated. Correlations that make electrons heavier are left out.", "These are the figures of the magnetic order that is given, and can change much with that order.", "The remaining notes are on the crystal's structure and ground state.", "r²SCAN puts grey tin, the reference for Sn, about 0.1 eV per atom too far below white tin, the metal (against the real difference in Mehl et al., arXiv:2010.07168). So a metal's formation energy can be about 0.1 eV too high for each Sn atom, as our fit to measured intermetallics also finds, with a wide scatter. That changes its energy above the hull only where elemental Sn is a competing phase.", "r²SCAN can give a metal moments that are too large, or that the real one lacks, and can choose the wrong order."], "values": {"plasma_frequency_eV": 3.04, "rms_fermi_velocity_1e5_m_per_s": 3.45, "resistivity_times_mean_free_path_1e-16_ohm_m2": 22.0, "lowest_plasma_frequency_eV": 1.06, "highest_plasma_frequency_eV": 3.64, "resistivity_times_mean_free_path_along_best_axis_1e-16_ohm_m2": 15.7, "resistivity_times_mean_free_path_along_worst_axis_1e-16_ohm_m2": 114}, "structure": {"cell": {"a": 2.983, "c": 12.966}, "sites": [["Mn", "2g", 0, 0, 0.32], ["Mn", "2h", "1/3", "2/3", 0.1611], ["Zn", "1a", 0, 0, 0], ["Sn", "1d", "1/3", "2/3", 0.5], ["C", "2i", "2/3", "1/3", 0.2387]], "relaxed_in": "r²SCAN", "starting_structure": "a calculated one from the Open Quantum Materials Database"}, "ground_state": {"method": "r²SCAN", "program": "dft", "energy_above_hull_meV_per_atom": 102, "magnetic_order": "antiferromagnetic"}, "notes_on_the_results": {"notes": ["The plasma frequency is 3.64 eV in the ab plane and 1.06 along c, with a root mean square of 3.04. On their own k-mesh, these sums have 0.37 states per eV and atom at the Fermi level.", "The resistivity times λ is 15.7 × 10⁻¹⁶ Ω m² in the ab plane and 114 along c, with a harmonic mean of 22.0."]}, "run_times": {"this_property": ["r²SCAN single point with band energies, 7 runs (16 atoms, 648 k-points, spin-polarised): from 33 s (bands at 104 k-points) to 1.7 min (bands at 320 k-points) on 16 vCPUs (AMD EPYC), summing to 8.7 min.", "BoltzTraP2, band interpolation and Boltzmann transport, 4 runs (16 atoms): from 8 s (18 bands, 60 irreducible k-points) to 18 s (20 bands, 528 irreducible k-points) on 4 vCPUs (AMD EPYC), summing to 47 s.", "Together these used 2.4 vCPU-hours."]}}